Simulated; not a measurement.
{"series": "Guests making the same hops into vacancies of amorphous Mo₃₆Si₁₈N₄₆: hop 3, between sites of Mo", "what_changes": "the guest", "about": "These values are gathered from the members' own records, and the series may have further members that aren't given here. A pair of members is compared in the methods that have both. The methods disagree on it if two put it in opposite orders, each by more than any stated margin, and it's otherwise too close to tell if one is within that margin. Signs are counted likewise. A percentage is null where the mean size is within the margin. Agreement between methods doesn't show that they're right.", "quantities": [{"quantity": "the energy of putting the guest on that site, against both elements, in eV", "methods_and_checks": ["Plane-wave PAW DFT, on paths that a learned potential proposed, in cells of 100 to 120 atoms that learned potentials quenched. The other methods are single points on them, and PBEsol's and RPBE's are scaled to their own volumes. This sort of host hasn't been checked. In metallic glasses, changes between guests in the main method's mean activation over the host's own atom missed those in measured activation energies of diffusion by 105% of their size. Sites differ, and one guest's barriers in one host scatter by a median 60% of their mean."], "members": [{"member": "Li"}, {"member": "Be"}, {"member": "B"}, {"member": "Na"}, {"member": "Mg"}, {"member": "Al"}, {"member": "Si"}, {"member": "P"}, {"member": "Ti"}, {"member": "V"}, {"member": "Cr"}, {"member": "Mn"}, {"member": "Fe"}, {"member": "Co"}, {"member": "Ni"}, {"member": "Cu"}, {"member": "Zn"}, {"member": "Ga"}, {"member": "Ge"}, {"member": "Y"}, {"member": "Zr"}, {"member": "Nb"}, {"member": "Ru"}, {"member": "Rh"}, {"member": "Pd"}, {"member": "Ag"}, {"member": "Sn"}, {"member": "Sb"}, {"member": "La"}, {"member": "Hf"}, {"member": "W"}, {"member": "Re"}, {"member": "Ir"}, {"member": "Pt"}, {"member": "Au"}, {"member": "Bi"}]}, {"quantity": "the guest's binding to the vacancy, positive where they attract, in eV", "methods_and_checks": ["Plane-wave PAW DFT, on paths that a learned potential proposed, in cells of 100 to 120 atoms that learned potentials quenched. The other methods are single points on them, and PBEsol's and RPBE's are scaled to their own volumes. This sort of host hasn't been checked. In metallic glasses, changes between guests in the main method's mean activation over the host's own atom missed those in measured activation energies of diffusion by 105% of their size. Sites differ, and one guest's barriers in one host scatter by a median 60% of their mean."], "members": [{"member": "Li"}, {"member": "Be"}, {"member": "B"}, {"member": "Na"}, {"member": "Mg"}, {"member": "Al"}, {"member": "Si"}, {"member": "P"}, {"member": "Ti"}, {"member": "V"}, {"member": "Cr"}, {"member": "Mn"}, {"member": "Fe"}, {"member": "Co"}, {"member": "Ni"}, {"member": "Cu"}, {"member": "Zn"}, {"member": "Ga"}, {"member": "Ge"}, {"member": "Y"}, {"member": "Zr"}, {"member": "Nb"}, {"member": "Ru"}, {"member": "Rh"}, {"member": "Pd"}, {"member": "Ag"}, {"member": "Sn"}, {"member": "Sb"}, {"member": "La"}, {"member": "Hf"}, {"member": "W"}, {"member": "Re"}, {"member": "Ir"}, {"member": "Pt"}, {"member": "Au"}, {"member": "Bi"}]}, {"quantity": "the hop's barrier, in eV", "methods_and_checks": ["Plane-wave PAW DFT, on paths that a learned potential proposed, in cells of 100 to 120 atoms that learned potentials quenched. The other methods are single points on them, and PBEsol's and RPBE's are scaled to their own volumes. This sort of host hasn't been checked. In metallic glasses, changes between guests in the main method's mean activation over the host's own atom missed those in measured activation energies of diffusion by 105% of their size. Sites differ, and one guest's barriers in one host scatter by a median 60% of their mean."], "members": [{"member": "Li"}, {"member": "Be"}, {"member": "B"}, {"member": "Na"}, {"member": "Mg"}, {"member": "Al"}, {"member": "Si"}, {"member": "P"}, {"member": "Ti"}, {"member": "V"}, {"member": "Cr"}, {"member": "Mn"}, {"member": "Fe"}, {"member": "Co"}, {"member": "Ni"}, {"member": "Cu"}, {"member": "Zn"}, {"member": "Ga"}, {"member": "Ge"}, {"member": "Y"}, {"member": "Zr"}, {"member": "Nb"}, {"member": "Mo"}, {"member": "Ru"}, {"member": "Rh"}, {"member": "Pd"}, {"member": "Ag"}, {"member": "Sn"}, {"member": "Sb"}, {"member": "La"}, {"member": "Hf"}, {"member": "W"}, {"member": "Re"}, {"member": "Ir"}, {"member": "Pt"}, {"member": "Au"}, {"member": "Bi"}]}, {"quantity": "the energy of forming the vacancy beside the guest and making the hop, over that for the host's own atom, in eV", "methods_and_checks": ["Plane-wave PAW DFT, on paths that a learned potential proposed, in cells of 100 to 120 atoms that learned potentials quenched. The other methods are single points on them, and PBEsol's and RPBE's are scaled to their own volumes. This sort of host hasn't been checked. In metallic glasses, changes between guests in the main method's mean activation over the host's own atom missed those in measured activation energies of diffusion by 105% of their size. Sites differ, and one guest's barriers in one host scatter by a median 60% of their mean."], "members": [{"member": "Li"}, {"member": "Be"}, {"member": "B"}, {"member": "Na"}, {"member": "Mg"}, {"member": "Al"}, {"member": "Si"}, {"member": "P"}, {"member": "Ti"}, {"member": "V"}, {"member": "Cr"}, {"member": "Mn"}, {"member": "Fe"}, {"member": "Co"}, {"member": "Ni"}, {"member": "Cu"}, {"member": "Zn"}, {"member": "Ga"}, {"member": "Ge"}, {"member": "Y"}, {"member": "Zr"}, {"member": "Nb"}, {"member": "Ru"}, {"member": "Rh"}, {"member": "Pd"}, {"member": "Ag"}, {"member": "Sn"}, {"member": "Sb"}, {"member": "La"}, {"member": "Hf"}, {"member": "W"}, {"member": "Re"}, {"member": "Ir"}, {"member": "Pt"}, {"member": "Au"}, {"member": "Bi"}]}]}